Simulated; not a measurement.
{"formula": "Na2ZnF5", "space_group": "Immm", "property": "band gap", "method": {"name": "HSE06, without phonons or spin–orbit coupling", "program": "dft", "known_error": "We have no test on such magnets, and in our tests on 44 magnetic insulators of 3d metals HSE06 missed the measured gap by 0.7 eV on average."}, "notes": ["The least direct gap is taken within one spin.", "Coordinates of k are in the reciprocal axes of the conventional cell.", "The remaining notes are on the crystal's structure and ground state.", "Without a U, r²SCAN can turn an insulating oxide or halide with moments into a metal.", "r²SCAN can give a metal moments that are too large, or that the real one lacks, and can choose the wrong order."], "caution": "The crystal's structure or ground state is in some doubt; see the notes after the results.", "values": {"band_gap_eV": 0.42, "gap_type": "indirect", "valence_top_at": "zone-boundary point k = (0.5, 0.5, 0)", "conduction_bottom_at": "zone-boundary point k = (0, 0.5, 0.5)", "least_direct_gap_eV": 0.48, "least_direct_gap_at": "zone-boundary point k = (0.5, 0.5, 0.5)", "sizes_of_the_largest_moments_within_atomic_spheres_μB": {"Zn": 0.31, "F": 0.18}}, "structure": {"cell": {"a": 3.841, "b": 5.293, "c": 10.201}, "sites": [["Na", "4i", 0, 0, 0.3227], ["Zn", "2a", 0, 0, 0], ["F", "2b", 0, 0.5, 0.5], ["F", "8l", 0, 0.2504, 0.1358]], "relaxed_in": "r²SCAN", "starting_structure": "a calculated one from the Alexandria database"}, "ground_state": {"method": "r²SCAN", "program": "dft", "energy_above_hull_meV_per_atom": 19, "band_gap_eV": 0.0, "magnetic_order": "ferromagnetic", "kind_of_order_is_decided_in_this_method": false}, "notes_on_the_results": {"notes": ["Both edges belong to the minority spin.", "The remaining notes are on the crystal's structure and ground state.", "The magnetic order is undecided, since the lowest states are too close to rank with confidence."]}, "run_times": {"this_property": ["HSE06 single point with band energies, 2 runs (8 atoms, 135 k-points, spin-polarised): 40 s (bands at 8 k-points) and 67 s (bands at 4 k-points) on 16 vCPUs (Intel Xeon)."]}}